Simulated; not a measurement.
{"formula": "BiIn2IrO8", "space_group": "Cmmm", "property": "surface energy and band edges", "of": {"face": "(0 1 0)", "termination": "2 O, with BiIn2IrO4 at 1.27 Å beneath it as cut"}, "method": {"name": "r²SCAN on a slab, with HSE06 for the band edges that are marked so", "program": "dft", "known_error": "Magnets with a gap are untested, and on ten faces of other crystals ionisation energies were on average 0.8 eV too low in r²SCAN and 0.4 eV off in HSE06, and up to 1.7 and 1.1 too low."}, "notes": ["The slab was started in the crystal's magnetic order, and no other was tried at the face.", "The band edges are the crystal's own, and leave out the face's states in the gap.", "The moments are sizes, for each element's outermost atoms, however deep those lie. Each is within a sphere whose radius is about 0.4 of its atom's shortest bond, so a change in that bond at the face changes the value by that alone.", "The cut breaks 9.1 In–O (2.19 Å) bonds per nm², for the two new faces together.", "The slab's atoms weren't shaken in DFT, so any distortion that orders the orbitals at the face may have been missed. In our tests with a U on six faces whose ions have a choice of orbitals, shaking lowered two surface energies, by 12 and 23%.", "The slab is bare and stoichiometric. A learned potential (PET-OMat) chose its cut and starting positions, from which r²SCAN relaxed it, with its middle held. A reconstruction may have been missed.", "The remaining notes are on the crystal's structure and ground state.", "The magnetic orders were compared without spin–orbit coupling, which is strong on Ir, and can change which is lowest.", "r²SCAN can choose the wrong magnetic order, or give one to a crystal that really has none."], "caution": "The crystal's structure or ground state is in some doubt; see the notes after the results.", "values": {"surface_energy_J_per_m2": 0.63, "ionisation_energy_eV": 6.79, "electron_affinity_eV": 6.13, "ionisation_energy_hse06_eV": 7.78, "electron_affinity_hse06_eV": 5.86, "gap_at_face_eV": 0.49, "filled_surface_states_above_valence_top_eV": 0.16, "tensile_surface_stress_averaged_over_directions_N_per_m": 1.2, "outer_atoms_move_out_from_slab_middle_A": {"O": 0.06}, "moment_within_spheres_of_topmost_atoms_μB": {"Ir": 0.78}, "their_moment_within_spheres_in_the_crystal_μB": {"Ir": 0.81}}, "structure": {"cell": {"a": 6.732, "b": 6.913, "c": 6.536}, "sites": [["Bi", "2a", 0, 0, 0], ["In", "4l", 0, 0.5, 0.2564], ["Ir", "2d", 0, 0, 0.5], ["O", "4g", 0.3078, 0, 0], ["O", "4h", 0.2855, 0, 0.5], ["O", "8n", 0, 0.1839, 0.2697]], "relaxed_in": "r²SCAN", "starting_structure": "a calculated one from the Alexandria database", "slab": {"atoms": 120, "thickness_A": 17.3, "surface_cell": {"a": 9.38, "b": 9.38, "gamma": 88.3}}}, "ground_state": {"method": "r²SCAN", "program": "dft", "energy_above_hull_meV_per_atom": 8, "magnetic_order": "antiferromagnetic"}, "notes_on_the_results": {"notes": ["The values leave out spin–orbit coupling, which takes the crystal's gap from 0.66 to 0.64 eV, and can move both band edges.", "The remaining notes are on the crystal's structure and ground state.", "Without a U, the gap in r²SCAN of a compound with moments on an open d shell can be several times too narrow."]}, "run_times": {"this_property": ["The learned potential PET-OMat, first guess at the structure, which DFT may not use (24 atoms): 7 s on 4 vCPUs (AMD EPYC).", "The learned potential PET-OMat, screening and relaxations of candidate slabs, 5 runs: from 12 s (at most 96 atoms) to 9.5 min (at most 200 atoms, 5 faces) on 16 vCPUs (AMD EPYC), summing to 24 min.", "r²SCAN relaxation in a fixed cell, 5 runs (spin-polarised, cell with vacuum): from 69 s (72 atoms, 9 k-points, 7 steps) to 21 min (192 atoms, 6 k-points, 8 steps) on 16 vCPUs (Intel Xeon), summing to 38 min.", "r²SCAN single point, 13 runs (spin-polarised): from 17 s (24 atoms, 90 k-points) to 14 min (192 atoms, 9 k-points, cell with vacuum) on 16 vCPUs (Intel Xeon), summing to 55 min.", "r²SCAN single point, 2 runs (192 atoms, 30 k-points, spin-polarised, cell with vacuum): 14 to 16 min each on 32 vCPUs (Intel Xeon).", "r²SCAN single point with band energies, 3 runs (spin-polarised): from 12 s (24 atoms, 54 k-points, bands at 1 k-point) to 26 min (192 atoms, 9 k-points, bands at 12 k-points, cell with vacuum) on 16 vCPUs (Intel Xeon), summing to 30 min.", "r²SCAN single point with band energies (24 atoms, 30 k-points, bands at 1 k-point, spin-polarised): 18 s on 4 vCPUs (Intel Xeon).", "HSE06 single point with band energies (24 atoms, 30 k-points, bands at 4 k-points, spin-polarised): 99 s on 16 vCPUs (Intel Xeon).", "HSE06 single point, 2 runs (4 k-points, spin-polarised, cell with vacuum): 5.8 min (72 atoms) and 34 min (120 atoms) on 16 vCPUs (Intel Xeon).", "Together these used 66 vCPU-hours.", "These runs were for 4 cuts of its faces together."]}}